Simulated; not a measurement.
{"formula": "SrAg6Au6", "space_group": "Immm", "property": "optical response and colour of a metal", "method": {"name": "r²SCAN", "program": "dft", "known_error": "In our tests on 21 metals, its reflectance near 633 nm missed the measured one by 4 percentage points in the median, but by 19 to 28 in copper, TiN and AuAl₂, and in an earlier test by 38 in VN."}, "notes": ["The spectrum is that of independent particles, without local fields or spin–orbit coupling. The free electrons' damping isn't calculated, but taken as 0.1 eV. The transitions between bands are smeared by 0.1 eV, and their lifetimes, which would smooth peaks and dips, are left out.", "A reflectance is a flat surface's at normal incidence, and the colour is that of its mirror reflection in daylight. They and ε are means over polarisations. The film is free-standing and has that mean ε, and the sunlight is AM1.5G. The sphere is far smaller than the wavelength, and a value for a range is a mean over photon energy.", "r²SCAN puts the filled d bands of Ag and Au too high, so any transitions from them begin too low, in a true metal by some tenths of an eV.", "The lowest plasmon is taken as the first energy at which ε₁ rises through zero with an ε₂ under 2, or under 5 if that zero is sharp."], "values": {"unscreened_plasma_energy_of_free_electrons_eV": 5.67, "least_unscreened_plasma_energy_over_polarisations_eV": 5.43, "polarisation_of_plasmon_and_onset": "along b", "lowest_plasmon_eV": null, "interband_onset_eV": null, "reflectance_percent": {"450 nm": 52, "550 nm": 73, "633 nm": 79, "650 nm": 79}, "permittivity_at_633_nm": {"ε1": -14, "ε2": 8.1}, "interband_ε2": {"0.5 eV": 100, "0.75 eV": 44, "1 eV": 35, "1.25 eV": 21, "1.5 eV": 14, "2 eV": 7.0, "3 eV": 5.1, "5 eV": 4.7}, "plasmonic_quality_−ε1/ε2_at_633_nm": 1.8, "colour_CIELAB": {"L*": 88, "a*": -1, "b*": 17, "C*": 17}, "sunlight_absorbed_by_an_opaque_piece_percent": 25, "daylight_through_a_10_nm_film_percent": 46, "width_of_hyperbolic_range_eV": 0.0, "absorption_of_a_small_sphere_in_water_um2_per_um3": {"400 to 700 nm": 35, "700 to 1350 nm": 3.1}, "mean_interband_ε2_from_800_to_2500_nm": 36}, "structure": {"cell": {"a": 5.512, "b": 9.554, "c": 9.58}, "sites": [["Sr", "2a", 0, 0, 0], ["Ag", "4g", 0, 0.3549, 0], ["Ag", "4h", 0, 0.2782, 0.5], ["Ag", "4i", 0, 0, 0.3553], ["Au", "4j", 0.5, 0, 0.2163], ["Au", "8k", 0.25, 0.25, 0.25]], "relaxed_in": "r²SCAN", "starting_structure": "a calculated one from the Alexandria database"}, "ground_state": {"method": "r²SCAN", "program": "dft", "energy_above_hull_meV_per_atom": 31, "magnetic_order": "none"}, "notes_on_the_results": {"notes": ["The free electrons' plasma energy is 5.67 eV (5.5 along a, 6.1 along b and 5.4 along c). The plasmon is given for light polarised along b, where the crystal conducts best. That polarisation's ε₁ first rises through zero at 6.51 eV, but with an ε₂ of 2.3 that is too damped to count as a plasmon. With such a loss a zero counts only if its width is under a fifth of its energy, and this one's width is 4.30 eV. That polarisation has no plasmon up to 22 eV.", "For light polarised along b, the ε₂ of the transitions between bands is already over 1 at 0.3 eV, the lowest energy that is looked at, so no onset is given.", "At 633 nm, depending on the polarisation, it reflects 78% along a, 83% along b and 77% along c, a contrast of 7 points by the unrounded values.", "The absorption of a small sphere of it in water has no strong, clear peak between 0.5 and 5 eV, but rises to 85 μm² per μm³ by 5 eV. The sphere's plasmon needs ε₁ near −3.5 and a small ε₂.", "From 6.47 eV to 6.92 eV, ε₁ is negative for one polarisation and positive for another, and that is the widest of several such stretches. But to count as hyperbolic it has to be larger in size than ε₂ in both, and no such range is 0.05 eV wide. Within that stretch it comes nearest at 6.69 eV, where ε is −0.29 + 2.2i along a, 0.14 + 2.3i along b and 0.30 + 2.3i along c."]}, "run_times": {"this_property": ["r²SCAN single point with independent-particle optics (13 atoms, 256 k-points, 128-point k-mesh for the optics, 198 bands, k·p interpolation between the k-points): 3.5 min on 4 vCPUs (AMD EPYC)."]}}